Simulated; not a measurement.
{"formula": "Ba2HI2Cl", "space_group": "P-4m2", "property": "refractive index and optical absorption", "method": {"name": "r²SCAN+rVV10 by independent particles, moved to HSE06's gap, without excitons, local fields, phonons or spin–orbit coupling", "program": "dft", "known_error": "In our tests on 54 crystals with direct gaps over 1.2 eV, it missed the refractive index measured below the gap by 3% on average, while Abbe numbers were about a quarter too high, and absorption near the edge was often only half the measured."}, "notes": ["If p, d or f levels of I form a band edge, spin–orbit coupling mixes them, which can shrink the spread between polarisations.", "The onsets share the error of HSE06's gap. In our tests on 150 semiconductors to which it gave 1 to 4 eV, HSE06 missed the measured gap by 0.3 eV on average, and was up to about 1 eV too narrow in ionic ones.", "The remaining notes are on the crystal's structure and ground state.", "The gap of a halide in r²SCAN+rVV10 is typically 25 to 35% too narrow, by our tests."], "caution": "Some of these results are doubtful; see the notes after them.", "values": {"refractive_index_at_long_wavelengths": 1.98, "electronic_permittivity": 3.93, "refractive_index_at_589_nm": 2.04, "birefringence_at_long_wavelengths": 0.008, "birefringence_at_589_nm": 0.006, "abbe_number": 23, "onset_of_direct_absorption_at_1_per_μm_eV": 4.06, "onset_above_band_gap_eV": 0.12, "onset_of_direct_absorption_at_10_per_μm_eV": 4.88, "direct_absorption_at_589_nm_per_μm": 0, "efficiency_of_an_ideal_solar_cell_0.5_μm_thick_by_direct_absorption_percent": 0.0}, "structure": {"cell": {"a": 4.833, "c": 8.392}, "sites": [["Ba", "2g", 0, 0.5, 0.2082], ["H", "1a", 0, 0, 0], ["I", "2g", 0, 0.5, 0.643], ["Cl", "1b", 0.5, 0.5, 0]], "relaxed_in": "r²SCAN+rVV10", "starting_structure": "a calculated one from the Open Quantum Materials Database"}, "ground_state": {"method": "r²SCAN+rVV10", "program": "dft", "energy_above_hull_meV_per_atom": 59, "magnetic_order": "none"}, "notes_on_the_results": {"notes": ["Every transition is moved up by 0.54 eV, which makes the least direct gap 3.94 eV, as in HSE06. That is also its band gap.", "The transition across r²SCAN+rVV10's least direct gap, at Z, is allowed: its Kane energy 2|p|²/m is 1.23 eV, as a mean over polarisations (0.00 across c and 3.7 along c).", "Some polarisation reaches 1 per μm at 3.96 eV, and at 4.70 eV all of them do, a spread of 0.74 eV. By axis, it is first reached at 4.70 eV across c and 3.96 eV along c.", "Up to 11 eV, the mean ε₂, smoothed by 0.1 eV, has peaks of 3.1 at 5.2 eV and 8.5 at 6.6 eV.", "Spin–orbit coupling, which is left out, narrows the least direct gap by 0.08 eV, and may move the onsets by as much."]}, "run_times": {"this_property": ["HSE06 single point (6 atoms, 32 k-points): 11 s on 16 vCPUs (Intel Xeon).", "r²SCAN+rVV10 single point with independent-particle optics (6 atoms, 96 k-points, 48-point k-mesh for the optics, 76 bands, k·p interpolation between the k-points): 36 s on 4 vCPUs (Intel Xeon).", "r²SCAN+rVV10 single point with independent-particle optics (6 atoms, 96 k-points, 1 k-point for the optics, 25 empty bands): 20 s on 4 vCPUs (Intel Xeon).", "Together these used 6.7 vCPU-minutes."]}}